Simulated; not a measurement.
{"formula": "CrPd2Pt9", "space_group": "P4/mmm", "property": "Bader charges", "method": {"name": "r²SCAN, with Bader's analysis of the density", "program": "our DFT code", "known_error": "In our tests on over 100 crystals, our DFT code's and VASP's mean charges of an element differed by 0.01 e in the median, and by about 0.3 e at most, in perchlorates, where our DFT code's match a calculation with all the electrons."}, "notes": ["Sites are numbered by element in the order of the structure's list, and are given only where an element's atoms differ by 0.05 e or more.", "A Bader charge is not an oxidation state: in a salt it's usually smaller, and in an alloy it also counts how the atoms share the space.", "Our own script averages the atoms' charges, and gives any maximum of the density on a bond between two like atoms of a non-metal or metalloid to those atoms.", "Electrons between the atoms, as in an electride, count as an atom's unless the density has a maximum there.", "The values leave out spin–orbit coupling.", "The remaining notes are on the crystal's structure and ground state.", "r²SCAN puts the magnetic metals Cr, Fe and Co too low in energy beside many of their compounds, so one that has been made can seem unstable, most of all where that element is among its competing phases.", "r²SCAN can give a metal moments that are too large, or that the real one lacks, and can choose the wrong order."], "caution": "The crystal's structure or ground state is in some doubt; see the notes after the results.", "values": {"mean_charges_e": {"Cr": 1.22, "Pd": 0.17, "Pt": -0.17}, "charges_of_unlike_sites_e": {"Pt1": -0.31, "Pt2": -0.07, "Pt3": -0.09, "Pt4": -0.24}, "mean_basin_volumes_Å3": {"Cr": 9.2, "Pd": 13.6, "Pt": 16.0}}, "structure": {"cell": {"a": 3.91, "c": 11.804}, "sites": [["Cr", "1a", 0, 0, 0], ["Pd", "2g", 0, 0, 0.332], ["Pt", "1c", 0.5, 0.5, 0], ["Pt", "2e", 0, 0.5, 0.5], ["Pt", "2h", 0.5, 0.5, 0.3308], ["Pt", "4i", 0, 0.5, 0.1616]], "relaxed_in": "r²SCAN", "starting_structure": "a calculated one from the Alexandria database"}, "ground_state": {"method": "r²SCAN", "program": "our DFT code", "energy_above_hull_meV_per_atom": 1, "magnetic_order": "antiferromagnetic", "kind_of_order_is_decided_in_this_method": false}, "notes_on_the_results": {"notes": ["The remaining notes are on the crystal's structure and ground state.", "The magnetic order is undecided, since the lowest states are too close to rank with confidence."]}, "run_times": {"this_property": ["Our DFT code, r²SCAN single point with Bader charges (24 atoms, 400 k-points, spin-polarised): 2.4 min on 16 vCPUs (AMD EPYC)."]}}